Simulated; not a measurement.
{"formula": "Y2Ag3Zn", "space_group": "Fmmm", "property": "orbital make-up of the electronic states", "method": {"name": "r²SCAN, with Löwdin's projections of the states", "program": "our DFT code", "known_error": "In our tests on 61 crystals, our DFT code and VASP agreed within 0.05 eV on a centre and 1 point on a share nine times in ten, but another choice of orbitals often changes a share by 10 to 60% of itself, and typically moves a centre by 0.1 eV, or by 0.3 for an early metal's d and 0.7 for a metal's p."}, "notes": ["Our DFT code projects the states on free atoms' orbitals, made orthogonal by Löwdin's method, and our own script averages over energy, so counts and shares are approximate.", "A shell's centre is the mean energy of the middle 80% of its filled states, over all its element's atoms, and its marks are the means around their 10% and 90% points. Its count includes its share of the bonds, so a formally empty shell has one too.", "In our tests against measurement (in arXiv:1505.05245 and arXiv:2007.11150), r²SCAN put the d states of Zn and Cd 1.6 to 3.2 eV too high.", "Energies are from the Fermi level, and states are counted down to −12 eV, or −17 for Y 4d and Zn 3d. A shell may have gaps between its marks, so its centre is a mean and needn't be a level. Weight in a distant band can pull a mark far out, and the centre too.", "Densities of states are of both spins, and are converged to about 5%, except beside narrow peaks and in dips. Those at the Fermi level are averaged over about 0.1 eV, so beside a steep edge they take in its tail.", "The rest of the states lies in shells that aren't named, such as most elements' outer s, or in no orbital, as between the atoms. Most metals' empty p shells aren't projected on, so their neighbours' counts and shares take in part of that weight.", "The d shell of Y is wide enough to take in part of the neighbours' states, so its weight in the filled states and at the Fermi level can be too high."], "values": {"filled_shells": {"Y 4d": {"electrons_per_atom": 2.2, "centre_eV": -2.03, "lower_mark_eV": -5.6, "upper_mark_eV": -0.2}, "Ag 4d": {"electrons_per_atom": 9.8, "centre_eV": -5.16, "lower_mark_eV": -6.0, "upper_mark_eV": -4.3}, "Zn 3d": {"electrons_per_atom": 10.0, "centre_eV": -7.39, "lower_mark_eV": -7.5, "upper_mark_eV": -7.0}}, "states_at_the_fermi_level_per_eV_per_atom": 0.71, "mean_states_per_eV_per_atom_in_ranges_from_the_fermi_level": {"−1.5 to 0 eV": 0.47, "−0.3 to 0 eV": 0.62, "0 to 0.3 eV": 0.69, "0 to 1.5 eV": 0.69}, "shares_at_the_fermi_level_percent": {"Y 4d": 59, "Ag 4d": 3, "the rest": 37}, "states_at_the_fermi_level_per_eV_per_atom_of_its_element": {"Y 4d": 1.26, "Ag 4d": 0.044, "Zn 3d": 0.008}}, "structure": {"cell": {"a": 6.883, "b": 9.296, "c": 16.083}, "sites": [["Y", "8f", 0.25, 0.25, 0.25], ["Y", "8g", 0.2479, 0, 0], ["Ag", "8i", 0, 0, 0.1702], ["Ag", "16m", 0, 0.2432, 0.4147], ["Zn", "8i", 0, 0, 0.3331]], "relaxed_in": "r²SCAN", "starting_structure": "a guess, made by putting other elements into a known structure and scaling its cell"}, "ground_state": {"method": "r²SCAN", "program": "our DFT code", "energy_above_hull_meV_per_atom": 49, "magnetic_order": "none"}, "notes_on_the_results": {"notes": ["Within 1.5 eV of the Fermi level the density of states, per eV and atom and averaged over about 0.1 eV, is highest (0.84) at +0.75 eV. It stays above half of that from −0.78 to +1.48 eV. Within 1.5 eV of the Fermi level it is lowest (0.30) at the lower end of that range."]}, "run_times": {"this_property": ["Our DFT code, r²SCAN single point with density of states (12 atoms, 7×7×7 k-mesh, 13×13×13 k-mesh for the density of states): 41 s on 16 vCPUs (AMD EPYC)."]}}